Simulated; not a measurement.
{"formula": "LaCO", "space_group": "C2/m", "property": "band gap", "method": {"name": "HSE06, without phonons or spin–orbit coupling, but for the values that name the coupling", "program": "dft"}, "notes": ["Coordinates of k are in the reciprocal axes of the conventional cell."], "values": {"band_gap_eV": 4.42, "gap_type": "direct", "valence_top_at": "zone-boundary point k = (0, 0, 0.5)", "conduction_bottom_at": "zone-boundary point k = (0, 0, 0.5)", "least_direct_gap_eV": 4.42, "band_gap_with_spin_orbit_eV": 4.43}, "structure": {"cell": {"a": 7.087, "b": 4.003, "c": 7.351, "beta": 95.47}, "sites": [["La", "4i", 0.184, 0, 0.2077], ["C", "4i", 0.4594, 0, 0.5718], ["O", "4i", 0.1524, 0, 0.8794]], "relaxed_in": "r²SCAN", "starting_structure": "a calculated one from the Materials Project"}, "ground_state": {"method": "r²SCAN", "program": "dft", "energy_above_hull_meV_per_atom": 34, "band_gap_eV": 3.39, "magnetic_order": "none"}, "notes_on_the_results": {"notes": ["The gap with spin–orbit coupling is HSE06's, plus the 0.01 eV that the coupling adds to the gap in r²SCAN on this structure."], "on_the_method": {"known_error": "In our tests on crystals other than halides to which it gave 4 to 6 eV, HSE06 missed 14 measured band gaps by 0.4 eV on average, nearly always too narrow, and 28 edges of absorption by as much, either way."}}, "run_times": {"this_property": ["HSE06 single point with band energies (6 atoms, 50 k-points, bands at 3 k-points): 20 s on 16 vCPUs (AMD EPYC).", "r²SCAN+SOC single point with band energies (6 atoms, 96 k-points, with a search for the band edges): 16 s on 16 vCPUs (AMD EPYC).", "Together these used 9.6 vCPU-minutes.", "Of these, the runs added for a study of the band edges with spin–orbit coupling used 4.3 vCPU-minutes."]}}